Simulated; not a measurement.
{"formula": "Ag3AsS4", "space_group": "Pmn2_1", "property": "point defect", "of": {"defect": "Ni on As's site"}, "method": {"name": "HSE06 supercell at one k-point, with the atoms held where r²SCAN left them after a search in PBEsol, and corrected for its size", "program": "VASP 6.6.1, with our DFT code for the band gap and the permittivities, and pydefect 0.10.1 for the correction", "known_error": "Twelve levels of V to Ni in five semiconductors, none an oxide or halide, lay 0.2 eV too near the valence band on average and up to 0.75."}, "notes": ["Charges from +3 to −4 were calculated, in a supercell of 48 atoms whose images lie 9.6 Å apart. There, at one mean-value k-point, away from Γ, VASP relaxed 35 defect structures with PBEsol, and then, with r²SCAN, the best at each charge that the defect held. A relaxation stops, often at its first step in the second functional, once it is predicted to gain under 4 meV more in the first or 8 meV in the second, and that gain is counted. One that runs out of steps may have up to 50 meV left. The size correction (after Kumagai and Oba) uses a static permittivity of 9.7 to 10.3 by axis.", "Where Ni has a partly filled d or f shell, its levels are less sure, since its structures and spins are r²SCAN's, and a hybrid too can misplace such a shell.", "Only the nearest neighbours are listed, so longer bonds may be left out.", "The remaining notes are on the crystal's structure and ground state.", "r²SCAN puts Cu's and Ag's filled d levels too high, so such a compound's gap is typically 0.6 to 1.1 eV too narrow, and can close."], "values": {"host_band_gap_eV": 1.56, "stable_charges": null, "transition_levels": [{"charges": "0/-1", "above_valence_band_eV": null, "below_conduction_band_eV": null}, {"charges": "-1/-2", "above_valence_band_eV": 1.02, "below_conduction_band_eV": 0.54}]}, "structure": {"cell": {"a": 7.817, "b": 6.987, "c": 6.615}, "sites": [["Ag", "2a", 0, 0.1495, 0], ["Ag", "4b", 0.2327, 0.3096, 0.46], ["As", "2a", 0, 0.8143, 0.4792], ["S", "2a", 0, 0.1029, 0.6101], ["S", "2a", 0, 0.8132, 0.1485], ["S", "4b", 0.2294, 0.6592, 0.5839]], "relaxed_in": "r²SCAN", "starting_structure": "a measured one from the Crystallography Open Database"}, "ground_state": {"method": "r²SCAN", "program": "our DFT code", "energy_above_hull_meV_per_atom": 0, "magnetic_order": "none"}, "notes_on_the_results": {"notes": ["VASP then ran HSE06 on five of the defect's structures and on the perfect cell, with the atoms held. Those are the states that were stable in r²SCAN or might become so, and the hybrid hasn't tested any other charge. The valence-band top is the perfect cell's highest level, moved by r²SCAN's step from its k-point to the true top, and the gap of 1.6 eV is HSE06's by our DFT code.", "The level (−1/−2) lies 1.02 eV above the valence-band top and 0.54 eV below the conduction-band bottom.", "At a charge of −2, with three unpaired electrons and 64% of the atoms' spin on one Ni, it has 4 S at 2.20 Å, where As had 4 S at 2.20 Å. At a charge of −1, with two unpaired electrons and 74% of the atoms' spin on one Ni, it has 4 S at 2.17 Å, where As had 4 S at 2.20 Å. At a charge of 0, with one unpaired electron and 71% of the atoms' spin on one Ni, it has 4 S at 2.15 Å, where As had 4 S at 2.20 Å.", "At least one of VASP's SCFs in the hybrid diverged. Our script discards such an SCF and tries again, with gentler mixing or else by direct minimisation (ALGO = All), which the inputs here may not show. A retry can fail too, or end in an electronic state that isn't the lowest.", "With two or more holes, this defect may have a lower structure than the search found, since the atoms around it can then bond or move in more ways than were tried. So the values that this is likeliest to change aren't given, and the others are for the structures that were found."]}, "run_times": {"this_property": ["Our DFT code, r²SCAN single point (16 atoms, 36 k-points): 10 s on 4 vCPUs (AMD EPYC).", "Our DFT code, HSE06 single point with band energies (16 atoms, 54 k-points, bands at 2 k-points): 3.8 min on 16 vCPUs (AMD EPYC).", "Our DFT code, r²SCAN single point with band energies (16 atoms, 54 k-points, bands at 4 k-points): 17 s on 4 vCPUs (AMD EPYC).", "Our DFT code, r²SCAN DFPT Γ-point phonons, permittivity and Born charges with their ground state (16 atoms, 72 k-points, 294-point k-mesh for the density and further k-points of its own for the field's response): 5.4 min on 16 vCPUs (AMD EPYC).", "pydefect, finite-size charge corrections, 50 runs: 1 to 3 s each on 4 vCPUs (AMD EPYC), summing to 98 s.", "Its runs, timed or not, include those on the perfect crystal, and the semilocal search for the defect's structures."]}}